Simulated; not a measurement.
{"formula": "Rb2HgZn2Se4", "space_group": "C2/m", "property": "Bader charges", "method": {"name": "r²SCAN+rVV10, with Bader's analysis of the density", "program": "our DFT code", "known_error": "In our tests on over 100 crystals, our DFT code's and VASP's mean charges of an element differed by 0.01 e in the median, and by about 0.3 e at most, in perchlorates, where our DFT code's match a calculation with all the electrons."}, "notes": ["Sites are numbered by element in the order of the structure's list, and are given only where an element's atoms differ by 0.05 e or more.", "A Bader charge is not an oxidation state: in a salt it's usually smaller, and in an alloy it also counts how the atoms share the space.", "Our own script averages the atoms' charges, and gives any maximum of the density on a bond between two like atoms of a non-metal or metalloid to those atoms.", "The values leave out spin–orbit coupling.", "The remaining notes are on the crystal's structure and ground state.", "Without spin–orbit coupling, a narrow gap in r²SCAN+rVV10 of a compound of Sb, Te, Hg or Tl can be too wide as well as too narrow."], "structure": {"cell": {"a": 16.622, "b": 4.037, "c": 7.725, "beta": 108.99}, "sites": [["Rb", "4i", 0.1246, 0, 0.529], ["Hg", "2a", 0, 0, 0], ["Zn", "4i", 0.3253, 0, 0.0126], ["Se", "4i", 0.2169, 0, 0.1843], ["Se", "4i", 0.4712, 0, 0.2185]], "relaxed_in": "r²SCAN+rVV10", "starting_structure": "a calculated one from the Alexandria database"}, "values": {"mean_charges_e": {"Rb": 0.8, "Hg": 0.48, "Zn": 0.8, "Se": -0.92}, "charges_of_unlike_sites_e": {"Se1": -1.02, "Se2": -0.83}, "mean_basin_volumes_Å3": {"Rb": 27.9, "Hg": 23.3, "Zn": 14.3, "Se": 34.3}}, "ground_state": {"method": "r²SCAN+rVV10", "program": "our DFT code", "energy_above_hull_meV_per_atom": 39, "magnetic_order": "none"}, "run_times": {"this_property": ["Our DFT code, r²SCAN+rVV10 single point with Bader charges (9 atoms, 160 k-points): 39 s on 4 vCPUs (Intel Xeon)."]}}